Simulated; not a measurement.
{"formula": "Sc3ZrPt4", "space_group": "I4/mmm", "property": "electric field gradients and quadrupole couplings", "method": {"name": "r²SCAN", "program": "dft", "known_error": "These runs use's own PAW data, which differ from the ground state's."}, "notes": ["The gradients are for atoms at rest. Vzz is the tensor's principal value of largest size. A coupling is the size of eQVzz/h, for the isotope's tabulated quadrupole moment Q (Stone, IAEA, INDC(NDS)-0833, 2021). A site's number counts its element's sites in the structure's order.", "Spin–orbit coupling is left out, which can move the gradients at and beside Pt. In our tests it moved some heavy elements' by next to nothing, and Bi's in Bi₂Se₃ by over half.", "We haven't compared a gradient at Pt with measurement, so the known error doesn't cover it."], "caution": "Some of these results are doubtful; see the notes after them.", "structure": {"cell": {"a": 4.677, "c": 13.18}, "sites": [["Sc", "2a", 0, 0, 0], ["Sc", "4e", 0, 0, 0.2486], ["Zr", "2b", 0, 0, 0.5], ["Pt", "8g", 0, 0.5, 0.1239]], "relaxed_in": "r²SCAN", "starting_structure": "a calculated one from the Alexandria database"}, "values": {"sites": {"Sc1": {"Vzz_1e21_V_per_m2": 0.45, "asymmetry": 0.0, "isotope": "45Sc", "quadrupole_coupling_size_MHz": 2.4, "highest_NQR_line_MHz": 0.515}, "Sc2": {"Vzz_1e21_V_per_m2": null}, "Zr": {"Vzz_1e21_V_per_m2": -0.59, "asymmetry": 0.0, "isotope": "91Zr", "quadrupole_coupling_size_MHz": 2.52, "highest_NQR_line_MHz": 0.756}, "Pt": {"Vzz_1e21_V_per_m2": 1.83, "asymmetry": 0.75, "Vzz_axis": "at right angles to c"}}}, "ground_state": {"method": "r²SCAN", "program": "dft", "energy_above_hull_meV_per_atom": 72, "magnetic_order": "none"}, "notes_on_the_results": {"notes": ["In 10²¹ V/m², Vzz comes out as −0.13 (asymmetry 0.00) at Sc2. That isn't given as a value, since it changes much with the k-points.", "At Pt, a coarser mesh of k-points changes the gradient by 15%.", "By Löwdin's projections in the DFT code, Pt's d orbitals hold 9.02 electrons, and dxy + dx²−y² − (dxz + dyz)/2 − dz² is −0.02, with z along the axis of Vzz. These counts move charge from anions to cations, so they compare only between sites with like neighbours, and to about 0.03 electron. A positive imbalance makes Vzz more positive, but uneven p orbitals, which aren't counted, often outweigh it.", "The gradient at Pt is what is left of large parts that cancel.", "At Sc1 and Zr, a coarser mesh of k-points may change the gradient by up to a quarter, or by 0.04 × 10²¹ V/m² where it is small."]}, "run_times": {"this_property": ["r²SCAN single point with electric field gradients (8 atoms, 3,087 k-points): 32 s on 4 vCPUs (Intel Xeon).", "r²SCAN single point with electric field gradients on a coarser k-mesh as a check (8 atoms, 1,600 k-points): 69 s on 4 vCPUs (Intel Xeon).", "r²SCAN single point (8 atoms, 800 k-points): 25 s on 4 vCPUs (AMD EPYC).", "Together these used 8.4 vCPU-minutes."]}}